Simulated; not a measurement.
{"formula": "AgReCl6", "space_group": "R-3", "property": "orbital make-up of the electronic states", "method": {"name": "r²SCAN, with Löwdin's projections of the states", "program": "our DFT code", "known_error": "In our tests on 61 crystals, our DFT code and VASP agreed within 0.05 eV on a centre and 1 point on a share nine times in ten, but another choice of orbitals often changes a share by 10 to 60% of itself, and typically moves a centre by 0.1 eV, or by 0.3 for an early metal's d and 0.7 for a metal's p."}, "notes": ["Our DFT code projects the states on free atoms' orbitals, made orthogonal by Löwdin's method, and our own script averages over energy, so counts and shares are approximate.", "A shell's centre is the mean energy of the middle 80% of its filled states, over all its element's atoms, and its marks are the means around their 10% and 90% points. Its count includes its share of the bonds, so a formally empty shell has one too.", "Energies are from the Fermi level, and states are counted down to −12 eV, or −17 for Cl 3p. A shell may have gaps between its marks, so its centre is a mean and needn't be a level. Weight in a distant band can pull a mark far out, and the centre too.", "Densities of states are of both spins, and are converged to about 5%, except beside narrow peaks and in dips. Those at the Fermi level are averaged over about 0.1 eV, so beside a steep edge they take in its tail.", "The rest of the states lies in shells that aren't named, such as most elements' outer s, or in no orbital, as between the atoms. Most metals' empty p shells aren't projected on, so their neighbours' counts and shares take in part of that weight.", "These states are calculated without spin–orbit coupling, which would split Re 5d.", "The remaining notes are on the crystal's structure and ground state.", "Without a U, r²SCAN can turn an insulating oxide or halide with moments into a metal.", "The magnetic orders were compared without spin–orbit coupling, which is strong on Re, and can change which is lowest.", "r²SCAN can give a metal moments that are too large, or that the real one lacks, and can choose the wrong order."], "caution": "The crystal's structure or ground state is in some doubt; see the notes after the results.", "structure": {"cell": {"a": 6.181, "c": 17.08}, "sites": [["Ag", "3a", 0, 0, 0], ["Re", "3b", 0, 0, 0.5], ["Cl", "18f", 0.0196, 0.3176, 0.422]], "relaxed_in": "r²SCAN", "starting_structure": "a calculated one from the Alexandria database"}, "values": {"filled_shells": {"Ag 4d": {"electrons_per_atom": 9.8, "centre_eV": -2.58, "lower_mark_eV": -4.1, "upper_mark_eV": -1.1}, "Re 5d": {"electrons_per_atom": 4.9, "centre_eV": -3.77, "lower_mark_eV": -5.6, "upper_mark_eV": -0.2}, "Cl 3p": {"electrons_per_atom": 5.3, "centre_eV": -3.09, "lower_mark_eV": -5.3, "upper_mark_eV": -1.2}}, "states_at_the_fermi_level_per_eV_per_atom": 0.47, "mean_states_per_eV_per_atom_in_ranges_from_the_fermi_level": {"−1.5 to 0 eV": 0.56, "−0.3 to 0 eV": 0.57, "0 to 0.3 eV": 0.41, "0 to 1.5 eV": 0.28}, "shares_at_the_fermi_level_percent": {"Cl 3p": 49, "Re 5d": 43, "Ag 4d": 7, "the rest": 2}, "states_at_the_fermi_level_per_eV_per_atom_of_its_element": {"Ag 4d": 0.25, "Re 5d": 1.61, "Cl 3p": 0.3}}, "ground_state": {"method": "r²SCAN", "program": "our DFT code", "energy_above_hull_meV_per_atom": 0, "magnetic_order": "ferromagnetic"}, "notes_on_the_results": {"notes": ["Within 1.5 eV of the Fermi level the density of states, per eV and atom and averaged over about 0.1 eV, is highest (1.13) at −0.90 eV. It stays above half of that from −1.13 to −0.73 eV. Unaveraged, it is under 0.002, as in a gap or a very light band, from about +0.32 to +0.92 eV.", "The remaining notes are on the crystal's structure and ground state.", "The Re ions lie on a symmetry axis and, by a rough count from the net moment, may have their d level partly filled. Uniform strains that split it led to no clearly lower state, but no run started from a Jahn–Teller distortion that alternates from ion to ion. So r²SCAN could have missed a gap that needs such a distortion, or an order of the orbitals or charges.", "Spin–orbit coupling takes the ground state's density of states at the Fermi level from 0.47 to 0.37 per eV per atom."]}, "run_times": {"this_property": ["Our DFT code, r²SCAN single point with density of states (8 atoms, 7×7×7 k-mesh, 13×13×13 k-mesh for the density of states, spin-polarised): 41 s on 16 vCPUs (Intel Xeon)."]}}